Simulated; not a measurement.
{"formula": "B0.933In0.067P", "space_group": "P6_3mc", "property": "random alloy", "of": {"alloy": "B1-xInxP", "x": 0.067}, "method": {"name": "r²SCAN on a special quasirandom cell of 120 atoms, at 0 K and without the entropy of mixing; the gap is HSE06's without spin–orbit coupling, self-consistent on one k-point, plus what a dense mesh adds in the end members, and with degenerate band edges averaged", "program": "The DFT code, and icet 4.0 for the arrangement", "known_error": "In our tests on 14 alloys of tetrahedral semiconductors, the gap (with spin–orbit coupling, where that was calculated) was on average 0.2 eV narrower than the measured one (mostly at low temperature)."}, "notes": ["In our tests two codes' mixing energies differed by up to 1.3 meV per atom, which here would be 0.04 eV in the interaction parameter.", "The cell holds only 4 In atoms, so it is a rough stand-in for a random alloy, above all for the bowing.", "The distances are means over each shared site's 4 nearest atoms."], "structure": {"cell": {"a": 3.257, "c": 5.407}, "sites": [[{"B": 0.933, "In": 0.067}, "2b", "1/3", "2/3", 0], ["P", "2b", "1/3", "2/3", 0.3738]], "relaxed_in": "r²SCAN", "starting_structure": "one between the relaxed BP and InP, both begun in the structure of BP, which is a calculated one from the Materials Project"}, "values": {"band_gap_eV": 1.72, "band_gap_with_spin_orbit_eV": 1.72, "gap_type": "indirect", "valence_top_at": "Γ", "conduction_bottom_at": "K", "gaps_to_the_conduction_edge_at_other_points_eV": {"M": 1.82}, "bowing_at_this_x_eV": 1.33, "end_members_gaps_in_this_structure_eV": {"BP": 1.7, "InP": 1.42}, "mixing_energy_meV_per_atom": 119.1, "interaction_parameter_eV_per_shared_site": 3.83, "formation_energy_eV_per_atom": -0.345, "density_g_per_cm3": 3.26, "volume_Å3_per_atom": 12.42, "volume_above_vegards_law_percent": 0.2, "mean_nearest_neighbour_distances_Å": {"B–P": 1.99, "In–P": 2.36}}, "ground_state": {"method": "r²SCAN", "program": "dft", "energy_above_hull_meV_per_atom": 132}, "notes_on_the_results": {"notes": ["The bowing is of the gap from Γ to K, which is 1.70 eV in BP and 3.25 in InP.", "Among measured and predicted phases the hull is of BP (F-43m) and InP (F-43m), and lies 13 meV per atom below the end members in this structure, from which the mixing energy is taken.", "The structure is the supercell's average, in BP's symmetry, and the atoms lie up to 0.52 Å from its sites. A learned potential took the relaxation's first steps, and DFT finished it.", "The formation energy is relative to α-rhombohedral B, tetragonal In and black P (measured enthalpies usually start from red P or else from white P, which lies higher)."]}, "run_times": {"this_property": ["r²SCAN single point, 2 runs (4 atoms): 3 s (245 k-points, spin-polarised) and 4 s (1,008 k-points) on 4 vCPUs.", "r²SCAN relaxation (4 atoms, 245 k-points, 5 steps): 4 s on 4 vCPUs (Intel Xeon 6975P-C).", "r²SCAN single point with band energies, 2 runs (4 atoms, 245 k-points): 4 s (bands at 12 k-points) and 7 s (bands at 126 k-points) on 4 vCPUs (Intel Xeon).", "The learned potential PET-MAD, first guess at the structure, which DFT may not use (4 atoms): 12 s on 4 vCPUs (AMD EPYC).", "r²SCAN single point, 4 runs (4 atoms): from 3 s (144 k-points, spin-polarised) to 6 s (240 k-points) on 4 vCPUs (AMD EPYC), summing to 15 s.", "r²SCAN relaxation (4 atoms, 144 k-points, 5 steps): 4 s on 4 vCPUs (AMD EPYC).", "r²SCAN relaxation (120 atoms, 2×2×2 k-mesh, 6 steps): 47 s on 16 vCPUs (AMD EPYC).", "r²SCAN single point with band energies, 4 runs (4 atoms): from 2 s (30 k-points, bands at 3 k-points) to 4 s (144 k-points, bands at 64 k-points) on 4 vCPUs (AMD EPYC), summing to 12 s.", "r²SCAN single point with band energies (120 atoms, 1 k-point, bands at 4 k-points): 15 s on 16 vCPUs (AMD EPYC).", "The learned potential PET-MAD, relaxations of the shaken end members, with the choice of their supercell (120 atoms): 48 s on 4 vCPUs (AMD EPYC).", "HSE06 single point with band energies, 4 runs (4 atoms, bands at 3 k-points): from 4 s to 16 s (both of those: 30 k-points) on 16 vCPUs (AMD EPYC), summing to 43 s.", "icet and the learned potential PET-MAD, search for a special quasirandom structure, and its relaxation to start DFT from (120 atoms): 57 s on 4 vCPUs (AMD EPYC).", "r²SCAN+SOC single point with band energies, 2 runs (4 atoms, 30 k-points, bands at 3 k-points): 3 to 5 s each on 4 vCPUs (AMD EPYC).", "HSE06 single point with unfolded bands (120 atoms, 1 k-point, bands at 3 k-points): 8.7 min on 16 vCPUs (AMD EPYC).", "Together these used 3.0 vCPU-hours.", "Its runs, timed or not, include those on its pure end members."]}}